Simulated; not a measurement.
{"formula": "GeSiON2", "space_group": "Cm", "property": "spin–orbit splittings at the band edges", "method": {"name": "r²SCAN with spin–orbit coupling", "program": "dft", "known_error": "In our tests on 11 semiconductors with no atom heavier than tellurium, r²SCAN's split-off energies were typically 5% under the measured ones (in Carrier and Wei, arXiv:cond-mat/0403409), while its gaps are usually too narrow, and its spin splittings have had only one test against measurement (Sakano et al., arXiv:1205.3005)."}, "notes": ["The bands, and so the gap, were made self-consistent with spin–orbit coupling, with no atom moved.", "The remaining notes are on the crystal's structure and ground state.", "The gap in r²SCAN is typically 20 to 30% too narrow, by our tests."], "values": {"r²SCAN_gap_without_the_coupling_eV": 4.21, "r²SCAN_gap_with_the_coupling_eV": 4.21, "valence_top_at": "Γ", "conduction_bottom_at": "Γ", "valence_spin_splitting_meV": 0, "valence_spin_splitting_coefficient_α_eV_Å": "under 0.05", "conduction_spin_splitting_meV": 0, "conduction_spin_splitting_coefficient_α_eV_Å": "under 0.05"}, "structure": {"cell": {"a": 5.623, "b": 9.077, "c": 4.987, "beta": 90.49}, "sites": [["Ge", "4b", 0, 0.1781, 0], ["Si", "4b", 0.195, 0.3266, 0.4952], ["O", "2a", 0.1119, 0, 0.9485], ["O", "2a", 0.6585, 0, 0.4212], ["N", "4b", 0.2124, 0.2989, 0.8346], ["N", "4b", 0.4633, 0.2734, 0.354]], "relaxed_in": "r²SCAN", "starting_structure": "a calculated one from the Materials Project"}, "ground_state": {"method": "r²SCAN", "program": "dft", "energy_above_hull_meV_per_atom": 51, "magnetic_order": "none"}, "notes_on_the_results": {"notes": ["Without the coupling, neither edge is a threefold level that lies clear of the other bands, so no split-off energy is given.", "Spins at the valence edge: the band's two branches lie within 1 meV of each other. Near Γ they have no splitting that is linear in k, or one with a coefficient under 0.05 eV Å. The fit gives about 0.006, which is too small to be resolved here.", "Spins at the conduction edge: the band's two branches lie within 1 meV of each other. Near Γ they have no splitting that is linear in k, or one with a coefficient under 0.05 eV Å. The fit gives about 0.006, which is too small to be resolved here."]}, "run_times": {"this_property": ["r²SCAN+SOC single point with band energies (10 atoms, 72 k-points, with a search for the band edges over many further k-points): 13 s on 16 vCPUs (AMD EPYC)."]}}